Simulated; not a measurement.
{"formula": "Fe3Zn13", "space_group": "Amm2", "property": "relaxed structure and formation energy", "method": {"name": "r²SCAN", "program": "dft", "known_error": "On magnetic metals in our tests, it missed measured formation enthalpies by 0.08 eV per atom and volumes by 2% on average. Its competing phases and elements may have used any of our builds. Put on one zero, their energies agreed within 0.13 meV per atom in nine of ten, but about one magnetic run in fifty ended in another state."}, "notes": ["A learned potential took the relaxation's first steps, and DFT finished it. No distortion of lower symmetry was looked for, except any that an order of spins or orbitals brings, so the crystal may be unstable against one.", "The hull is built from a list of measured and predicted phases of these elements, in the same method. Most of those were relaxed by a learned potential and then loosely by DFT, which in a few left the potential's cell as it was.", "In our tests the cohesive energies of 22 transition metals missed by 0.4 eV per atom on average, and a compound carries its elements' errors in proportion.", "The states at the Fermi level are averaged over about 0.1 eV.", "A label such as Fe1 counts that element's sites, in the structure's order.", "The formation energy is relative to ferromagnetic bcc Fe and hcp Zn.", "Our list of phases has no other structure of this formula, so none was compared.", "r²SCAN puts the magnetic metals Cr, Fe and Co too low in energy beside many of their compounds, so one that has been made can seem unstable, most of all where that element is among its competing phases. In our tests, the formation energies of CoSb, Co₂P, Zr₂Co, HfCo₂, FeGe, FeSi and Cr₃Si lay about 0.1 to 0.2 eV per atom above measured ones, but those of Pt's alloys with Cr or Fe (CrPt₃, FePt, FePt₃ and Fe₃Pt) lay about as far below.", "r²SCAN can give a metal moments that are too large, or that the real one lacks, and can choose the wrong order."], "caution": "Some of these results are doubtful; see the notes after them.", "values": {"formation_energy_eV_per_atom": 0.008, "energy_above_hull_meV_per_atom": 28, "cohesive_energy_eV_per_atom": 2.06, "band_gap_eV": 0.0, "states_at_fermi_level_per_eV_per_atom": 0.36, "unenhanced_sommerfeld_coefficient_mJ_per_K2_per_mol_of_atoms": 0.85, "density_g_per_cm3": 7.83, "volume_Å3_per_atom": 13.48, "magnetic_order": "antiferromagnetic", "kind_of_order_is_decided_in_this_method": false, "net_moment_μB_per_formula_unit": 0.0, "dimensions_of_bonding": 3, "is_polar": true, "nearest_neighbours_Å": {"Fe–Fe": 2.48, "Fe–Zn": 2.57, "Zn–Zn": 2.6}, "neighbours": {"Fe1": "2 Fe at 2.48 Å and 10 Zn at 2.59 to 2.74 Å [anticuboctahedron]", "Fe2": "3 Fe (1 at 2.48, 1 at 2.55 and 1 at 2.80 Å) and 9 Zn at 2.57 to 2.77 Å [anticuboctahedron]", "Zn1, Zn2, Zn6 and Zn7": "10 Zn at 2.60 to 2.77 Å and 2 Fe at 2.57 to 2.77 Å [anticuboctahedron]", "Zn3": "8 Zn (6 at 2.64 and 2 at 2.75 Å) and 4 Fe (2 at 2.64 and 2 at 2.68 Å) [anticuboctahedron]", "Zn4": "11 Zn at 2.63 to 2.77 Å and 1 Fe at 2.71 Å [anticuboctahedron]", "Zn5": "9 Zn at 2.62 to 2.68 Å and 3 Fe (2 at 2.64 and 1 at 2.74 Å) [anticuboctahedron]"}, "lowest_mixture_of_other_formulas": [{"formula": "FeZn13", "space_group": "C2/m", "share_of_atoms": 0.509, "formation_energy_eV_per_atom": -0.009, "structure_is_from": "the Materials Project"}, {"formula": "Fe4Zn9", "space_group": "I-43m", "share_of_atoms": 0.491, "formation_energy_eV_per_atom": -0.031, "structure_is_from": "the Materials Project"}], "energy_above_that_mixture_meV_per_atom": 28}, "structure": {"cell": {"a": 5.35, "b": 8.666, "c": 9.304}, "sites": [["Fe", "2a", 0, 0, 0], ["Fe", "4c", 0.2383, 0, 0.2293], ["Zn", "2a", 0, 0, 0.4868], ["Zn", "2b", 0.5, 0, 0.4857], ["Zn", "2b", 0.5, 0, 0.9885], ["Zn", "4c", 0.2457, 0, 0.7448], ["Zn", "4d", 0, 0.2469, 0.3236], ["Zn", "4e", 0.5, 0.2411, 0.3184], ["Zn", "8f", 0.2474, 0.2452, 0.0731]], "relaxed_in": "r²SCAN", "before_relaxation": {"source": "a calculated one from the Alexandria database", "space_group": "Amm2", "cell": {"a": 5.465, "b": 8.698, "c": 9.364}, "sites": [["Fe", "2a", 0, 0, 0], ["Fe", "4c", 0.232, 0, 0.2245], ["Zn", "2a", 0, 0, 0.4804], ["Zn", "2b", 0.5, 0, 0.4812], ["Zn", "2b", 0.5, 0, 0.989], ["Zn", "4c", 0.2465, 0, 0.7447], ["Zn", "4d", 0, 0.2471, 0.3195], ["Zn", "4e", 0.5, 0.2364, 0.3106], ["Zn", "8f", 0.2464, 0.2455, 0.0682]]}}, "notes_on_the_results": {"notes": ["The relaxed crystal is itself among the listed phases, one from Alexandria.", "The magnetic order is undecided, since the lowest states are too close to rank with confidence."]}, "run_times": {"relaxation_and_ground_state": ["The learned potential PET-OMat, first guess at the structure, which DFT may not use (16 atoms): 11 s on 4 vCPUs (AMD EPYC).", "r²SCAN single point, 2 runs (16 atoms): 22 s (200 k-points, light settings) and 27 s (48 k-points, spin-polarised) on 4 vCPUs (AMD EPYC).", "r²SCAN single point, 20 runs (spin-polarised): from 15 s (16 atoms, 200 k-points, light settings) to 2.9 min (32 atoms, 224 k-points) on 16 vCPUs (AMD EPYC), summing to 14 min.", "r²SCAN relaxation, 5 runs (spin-polarised): from 34 s (16 atoms, 180 k-points, 5 steps) to 2.1 min (32 atoms, 100 k-points, 5 steps) on 16 vCPUs (AMD EPYC), summing to 6.6 min.", "r²SCAN single point with band energies (32 atoms, 224 k-points, bands at 120 k-points, spin-polarised): 2.5 min on 16 vCPUs (AMD EPYC).", "Together these used 6.1 vCPU-hours."]}}